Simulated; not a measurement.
{"formula": "Rb6SnF12", "space_group": "R-3", "property": "Mössbauer parameters", "of": {"nucleus": "119Sn"}, "method": {"name": "r²SCAN", "program": "dft", "known_error": "In our tests its isomer shifts missed 27 measured ones by 0.12 mm/s on average, and its splittings were typically a quarter off, and too large for tin(II)."}, "notes": ["The parameters are for atoms at rest. Velocities are for the γ ray of 23.87 keV. The splitting has the sign of eQVzz, for the excited level's tabulated quadrupole moment Q of −132 mb (Stone, IAEA, INDC(NDS)-0833, 2021).", "The hyperfine field rests on the calculated magnetic order, leaves out its orbital and dipolar parts, and isn't given as a value. At Sb in Pd₂MnSb it was 15% too large (Phys. Rev. C 13, OSTI 7362589).", "The isomer shift is against CaSnO₃ or SnO₂, from the density at the nucleus by a straight line that is fitted to the measured shifts of 27 sites. How well it ranks similar crystals hasn't been tested.", "Spin–orbit coupling is left out, which can move the gradients at and beside Sn. In our tests it moved some heavy elements' by next to nothing, and Bi's in Bi₂Se₃ by over half.", "The gradients are those of the magnetic state, whose order, uneven filling of the orbitals or slight distortion can give a site a gradient or an asymmetry that the structure's symmetry forbids.", "The remaining notes are on the crystal's structure and ground state.", "r²SCAN can give a metal moments that are too large, or that the real one lacks, and can choose the wrong order."], "caution": "The crystal's structure or ground state is in some doubt; see the notes after the results.", "structure": {"cell": {"a": 11.566, "c": 10.852}, "sites": [["Rb", "18f", 0.0689, 0.4791, 0.3191], ["Sn", "3a", 0, 0, 0], ["F", "18f", 0.0416, 0.1584, 0.8984], ["F", "18f", 0.0761, 0.2568, 0.3955]], "relaxed_in": "r²SCAN", "starting_structure": "a calculated one from the Alexandria database"}, "values": {"sites": {"Sn": {"isomer_shift_mm_per_s": -0.26, "quadrupole_splitting_mm_per_s": -0.22, "Vzz_1e21_V_per_m2": 2.7, "asymmetry": 0, "Vzz_axis": "along c", "contact_hyperfine_field_T": null}}}, "ground_state": {"method": "r²SCAN", "program": "dft", "energy_above_hull_meV_per_atom": 69, "magnetic_order": "ferromagnetic", "kind_of_order_is_decided_in_this_method": false}, "notes_on_the_results": {"notes": ["At Sn the calculation gives a contact hyperfine field of zero.", "By Löwdin's projections, Sn's valence shell holds 0.72 s and 1.22 p electrons, of which the p orbital along the axis of Vzz holds 0.39 electrons, and the two across it 0.42 each on average. These counts move charge from anions to cations, so they compare only between sites with like neighbours, and to about 0.03 electron. In our tests an imbalance of under 0.2 electron followed the gradient poorly. In a few test crystals an s electron was worth about +3.6 mm/s of shift, and a p electron −0.4.", "The remaining notes are on the crystal's structure and ground state.", "The magnetic order is undecided, since the lowest states are too close to rank with confidence.", "The ground state's Fermi level lies less than 0.1 eV above a gap of about 1.1 eV, with 1 electron between them for every 19 atoms, and less than 0.1 eV below a gap of about 4.6 eV, with 2 holes between them for every 19 atoms. The crystal's carriers and moments are those of holes in its anions' p bands. A functional without exact exchange spreads such holes too far, and so can a hybrid on the same symmetric structure. A real crystal would probably trap them, on single anions or in bonds between two, and not be a magnetic metal."]}, "run_times": {"this_property": ["r²SCAN single point with electric field gradients, 2 runs (19 atoms, spin-polarised): 25 s (250 k-points) and 2.2 min (540 k-points) on 16 vCPUs.", "r²SCAN single point (19 atoms, 250 k-points, spin-polarised): 33 s on 16 vCPUs (AMD EPYC).", "Together these used 50 vCPU-minutes."]}}